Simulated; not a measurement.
{"formula": "WMoSe4", "space_group": "P-6m2", "property": "point defect", "of": {"defect": "W on Mo's site"}, "method": {"name": "r²SCAN+rVV10 supercell at one k-point, searched from several starting structures in PBEsol, corrected for its size, and set against HSE06's band edges", "program": "VASP 6.6.1, with our DFT code for the band edges and the permittivity, and pydefect 0.10.1 for the correction", "known_error": "This sort of defect wasn't checked systematically, but donors' levels deeper than 0.1 eV were 0.4 eV from measured ones on average, and anion vacancies' 0.6 eV; formation energies were 0.5 eV off for Schottky and Frenkel pairs, nearly all in halides, and a like calculation of neutral oxygen vacancies was 0.8 eV off."}, "notes": ["Charges from +2 to −2 were calculated, in a supercell of 54 atoms whose images lie 9.9 Å apart. There, at one mean-value k-point, away from Γ, VASP relaxed 13 defect structures with PBEsol, and then, with r²SCAN+rVV10, the best at each charge that the defect held. A relaxation stops, often at its first step in the second functional, once it is predicted to gain under 4 meV more in the first or 8 meV in the second, and that gain is counted. One that runs out of steps may have up to 50 meV left. The size correction (after Kumagai and Oba) uses a static permittivity of 6.6 to 15.5 by axis.", "Where W has a partly filled d or f shell, its levels are less sure, since r²SCAN misplaces such a shell.", "An electron that might trap itself beside it wasn't sought. Only the nearest neighbours are listed, so longer bonds may be left out."], "caution": "The crystal's structure or ground state is in some doubt; see the notes after the results.", "structure": {"cell": {"a": 3.302, "c": 13.122}, "sites": [["W", "1a", 0, 0, 0], ["Mo", "1d", "1/3", "2/3", 0.5], ["Se", "2g", 0, 0, 0.3736], ["Se", "2h", "1/3", "2/3", 0.1269]], "relaxed_in": "r²SCAN+rVV10", "starting_structure": "a calculated one from the Alexandria database"}, "values": {"host_band_gap_eV": 1.42, "stable_charges": [0], "transition_levels": [], "formation_energy_with_fermi_level_at_valence_band_top_eV": {"0": 0.03}, "formation_energy_with_fermi_level_in_mid_gap_eV": 0.03, "growth_for_these_energies": {"favours_the_defect": "most", "chemical_potentials_from_elements_at_0_K_eV": {"W": 0.0, "Mo": -0.41}, "in_equilibrium_with": ["solid W₂MoSe₆ from our own calculations"]}}, "ground_state": {"method": "r²SCAN+rVV10", "program": "our DFT code", "energy_above_hull_meV_per_atom": 1, "magnetic_order": "none"}, "notes_on_the_results": {"notes": ["Aligned by the mean electrostatic potential, HSE06's valence-band top lies 0.20 eV below r²SCAN+rVV10's, and its conduction-band bottom 0.20 eV above r²SCAN+rVV10's, whose gap is 1.02 eV with the supercell's settings. These values leave out spin–orbit coupling, which narrows the ground state's gap by 0.06 eV. Unless it is said below, a deep level stays put while those edges move, so its depth changes by that edge's shift.", "The defect is neutral at every Fermi level, with no level in the gap.", "At a charge of 0, it has 6 Se at 2.53 Å, where Mo had 6 Se at 2.53 Å.", "These energies put the crystal 1 meV per atom above its competing phases of other formulas, which is within the functional's error, so it is taken as level with them, which narrows the chemical potentials' range or fixes them.", "The remaining notes are on the crystal's structure and ground state.", "At its size, the gap in r²SCAN+rVV10 is typically 20 to 40% too narrow, by our tests, and can be under half the real one."]}, "run_times": {"this_property": ["Our DFT code, r²SCAN single point, 2 runs (6 atoms): 7 s (98 k-points) and 10 s (363 k-points) on 4 vCPUs (AMD EPYC).", "Our DFT code, r²SCAN single point with band energies, 3 runs (6 atoms): from 7 s (98 k-points, bands at 70 k-points) to 16 s (98 k-points, bands at 18 k-points) on 4 vCPUs, summing to 30 s.", "Our DFT code, HSE06 single point with band energies (6 atoms, 128 k-points, bands at 2 k-points): 35 s on 16 vCPUs (AMD EPYC).", "Our DFT code, r²SCAN DFPT Γ-point phonons, permittivity and Born charges with their ground state (6 atoms, 300 k-points, further k-points of its own for the field's response): 34 s on 16 vCPUs (AMD EPYC).", "pydefect, finite-size charge corrections, 12 runs: 2 to 3 s each on 4 vCPUs (AMD EPYC), summing to 29 s.", "Its runs, timed or not, include those on the perfect crystal, and any on an element, but not those behind its hull of competing phases."]}}